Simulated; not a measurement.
{"title": "Pd dissolved in TiC", "series": ["Guests in TiC, between the sites", "Guests in TiC, on the C site", "Guests in TiC, on the Ti site", "Pd in conducting carbides, between the sites", "Pd in conducting carbides, on a metal's site", "Pd in conducting carbides, on a non-metal's site"], "method": "Plane-wave PAW DFT in our DFT code, in a neutral periodic cell of the ideal crystal, of fixed size, at 0 K, with no zero-point energy or spin–orbit coupling. The learned potential PET-OMat-S 1.0 proposed starting structures, and gives none of the values. r²SCAN relaxed them with quicker settings: a 2×2×2 k-mesh, a smearing of 0.2 eV, coarser grids, larger cores for a host's late metals, and plane waves that fade out around 390 eV. r²SCAN's energies are single points at those structures, on a 6×6×6 mesh (interpolated from a coarser one) with that cutoff at 390 eV and a search for lower electronic and magnetic states, and are extrapolated from a smearing of 0.1 eV to none. PBEsol, RPBE and optB86b-vdW gave single points on the coarse mesh, with spin only where r²SCAN has moments and with those structures stretched to each one's own lattice, and take r²SCAN's correction for the mesh.", "definitions": "A solution energy is that of putting one guest atom in the crystal, and is positive where that costs energy. The guest comes from face-centred cubic Pd. A removed host atom goes to a reservoir at either of two limits. Each is where the host meets that pure element (hexagonal close-packed Ti; diamond) or, if that comes first, where the other element's vacancies cost nothing. Each method has its own limits, which are named as in r²SCAN. These are outer bounds, which ignore antisites, the host's other compounds and any that the guest would form. A relaxation volume is by how much the defect would swell a free crystal, from the cell's pressure. The strain energy is roughly what that swelling would take off the solution energy, and hasn't been taken off. A route's highest saddle includes the making of any vacancy, and so is its activation energy in equilibrium, along its easiest direction. Routes and sites that aren't listed aren't compared, and may be lower.", "known_errors": "These solution energies haven't been checked against measurements. Interstitials' barriers in compounds haven't been checked against measurements. In compounds, activation energies were on average 51% off the measured ones, and 9 of 10 were too high. That misses our mark for the values. In tests, a final mesh 1.6 times as dense moved 9 solution energies by 0.03 eV on average (0.9% of their size, and 0.06 eV at most). Cells of twice the size moved 15 solution energies by 0.05 eV on average (1.4% of their size, and 0.19 eV at most). VASP in our DFT code's place moved 9 solution energies by 0.01 eV on average (0.3% of their size, and 0.03 eV at most).", "host": {"name": "TiC", "structure": "rock salt", "space_group": "Fm-3m (225)", "r²SCAN lattice constants, Å": [4.328, 4.328, 4.328], "r²SCAN bulk modulus, GPa": 263, "supercell": "128 sites, at least 12.24 Å from their images", "formation energy, eV per atom": {"r²SCAN": -1.04, "PBEsol": -0.93, "RPBE": -0.88, "optB86b-vdW": -0.97}, "r²SCAN mean Bader charges, e": {"Ti": 1.79, "C": -1.79}, "r²SCAN chemical potentials, in eV from the pure elements'": {"Ti-rich (where C vacancies cost nothing)": {"Ti": -1.29, "C": -0.8}, "C-rich": {"Ti": -2.09, "C": 0.0}}}, "sites": {"on the Ti site": {"solution energy, eV": {"against pure Ti": {"r²SCAN": 5.17, "PBEsol": 4.93, "RPBE": 4.87, "optB86b-vdW": 4.99}, "Ti-rich (where C vacancies cost nothing)": {"r²SCAN": 3.88, "PBEsol": 3.75, "RPBE": 3.61, "optB86b-vdW": 3.91}, "C-rich": {"r²SCAN": 3.08, "PBEsol": 3.08, "RPBE": 3.11, "optB86b-vdW": 3.05}}, "agreement": "r²SCAN, PBEsol, RPBE and optB86b-vdW put its value against pure Ti from 4.87 to 5.17 eV, a spread of 6% of r²SCAN's value.", "in r²SCAN": {"guest's nearest atoms' distances, Å": {"C": [2.2, 2.2, 2.2, 2.2, 2.2, 2.2]}, "guest's Bader charge, e": 0.53, "guest's Bader volume, Å³": 12.5, "guest's moment, μB": 0.0, "relaxation volume, Å³": 0.9, "those distances in the perfect crystal, Å": {"C": [2.16, 2.16, 2.16, 2.16, 2.16, 2.16]}, "guest's distance from the site, Å": 0.0, "largest move of a host atom, Å": 0.03, "strain energy of the fixed cell, eV": 0.0, "atoms around the guest (x y z from it, Å)": "C 0.00 0.00 -2.20; C 0.00 -2.20 0.00; C -2.20 0.00 0.00; C 0.00 2.20 0.00; C 0.00 0.00 2.20; C 2.20 0.00 0.00; Ti 0.00 2.16 -2.16; Ti -2.16 2.16 0.00; Ti 2.16 0.00 -2.16; Ti 0.00 -2.16 2.16; Ti 2.16 -2.16 0.00; Ti -2.16 0.00 2.16; Ti -2.16 0.00 -2.16; Ti -2.16 -2.16 0.00; Ti 2.16 2.16 0.00; Ti 0.00 -2.16 -2.16; Ti 0.00 2.16 2.16; Ti 2.16 0.00 2.16"}}, "on the C site": {"solution energy, eV": {"against pure C": {"r²SCAN": 4.47, "PBEsol": 4.51, "RPBE": 4.25, "optB86b-vdW": 4.45}, "Ti-rich (where C vacancies cost nothing)": {"r²SCAN": 3.67, "PBEsol": 3.84, "RPBE": 3.75, "optB86b-vdW": 3.59}, "C-rich": {"r²SCAN": 4.47, "PBEsol": 4.51, "RPBE": 4.25, "optB86b-vdW": 4.45}}, "agreement": "r²SCAN, PBEsol, RPBE and optB86b-vdW put its value against pure C from 4.25 to 4.51 eV, a spread of 6% of r²SCAN's value.", "in r²SCAN": {"guest's nearest atoms' distances, Å": {"Ti": [2.39, 2.4, 2.4, 2.4, 2.4, 2.4], "C": [3.07, 3.07, 3.07, 3.07, 3.07, 3.07, 3.07, 3.07, 3.07, 3.07, 3.07, 3.07]}, "guest's Bader charge, e": -0.9, "guest's Bader volume, Å³": 16.8, "guest's moment, μB": 0.0, "relaxation volume, Å³": 14.6, "those distances in the perfect crystal, Å": {"Ti": [2.16, 2.16, 2.16, 2.16, 2.16, 2.16]}, "guest's distance from the site, Å": 0.0, "largest move of a host atom, Å": 0.23, "strain energy of the fixed cell, eV": 0.13, "atoms around the guest (x y z from it, Å)": "Ti -2.39 0.00 0.00; Ti 0.00 0.00 -2.40; Ti 0.00 -2.40 0.00; Ti 0.01 2.40 0.00; Ti 0.01 0.00 2.40; Ti 2.40 0.00 0.00; C -2.17 0.00 -2.17; C -2.17 -2.17 0.00; C -2.17 2.17 0.00; C 0.00 -2.17 -2.17; C -2.17 0.00 2.17; C 0.00 2.17 -2.17; C 0.00 2.17 2.17; C 0.00 -2.17 2.17; C 2.17 2.17 0.00; C 2.17 0.00 -2.17; C 2.17 0.00 2.17; C 2.17 -2.17 0.00"}}, "added, as an interstitial": {"solution energy, eV": {"r²SCAN": 6.58, "PBEsol": 6.4, "RPBE": 6.17, "optB86b-vdW": 6.51}, "agreement": "r²SCAN, PBEsol, RPBE and optB86b-vdW put it from 6.17 to 6.58 eV, a spread of 6% of r²SCAN's value.", "in r²SCAN": {"form": "The guest is on a site of C, 0.13 Å from its centre. An atom of C (2.1 Å from the guest) lies off the sites, 1.48 Å from an atom of C.", "guest's nearest atoms' distances, Å": {"C": [2.09], "Ti": [2.36, 2.36, 2.41, 2.48, 2.48, 2.52]}, "guest's Bader charge, e": -0.58, "guest's Bader volume, Å³": 15.6, "guest's moment, μB": 0.0, "relaxation volume, Å³": 21.0, "atoms around the guest (x y z from it, Å)": "C 1.47 1.05 1.05; Ti 0.03 0.11 -2.36; Ti 0.03 -2.36 0.11; Ti -2.41 0.12 0.12; Ti -0.07 0.13 2.48; Ti -0.07 2.48 0.13; Ti 2.51 -0.13 -0.13; C 0.02 -2.06 -2.06; C 2.12 0.21 2.09; C 2.12 2.09 0.21; C -2.15 -2.07 0.10; C -2.15 0.10 -2.07; C 0.01 -2.07 2.25; C 0.01 2.25 -2.07; C 2.20 -2.15 0.07; C 2.20 0.07 -2.15; C -2.18 2.26 0.10; C -2.18 0.10 2.26; C -0.06 2.34 2.34", "strain energy of the fixed cell, eV": 0.28}}}, "compared": {"Ti-rich (where C vacancies cost nothing)": {"lowest of these sites": {"r²SCAN": "C site", "PBEsol": "Ti site", "RPBE": "Ti site", "optB86b-vdW": "C site"}, "each route's highest saddle over the guest on its lowest site, or in a pair with a vacancy where that lies lower, eV": {"as an interstitial": {"r²SCAN": 5.95, "PBEsol": 5.83, "RPBE": 5.49, "optB86b-vdW": 6.01}, "by C vacancies": {"r²SCAN": 2.77, "PBEsol": 2.66, "RPBE": 2.49, "optB86b-vdW": 2.73}}, "such a pair's depth under the lowest site, with its vacancy paid for and with no clusters, eV": {"on C sites": {"r²SCAN": 0.11, "PBEsol": 0.07, "RPBE": 0.0, "optB86b-vdW": 0.15}}, "lowest of these routes": {"r²SCAN": "by C vacancies", "PBEsol": "by C vacancies", "RPBE": "by C vacancies", "optB86b-vdW": "by C vacancies"}}, "C-rich": {"lowest of these sites": {"r²SCAN": "Ti site", "PBEsol": "Ti site", "RPBE": "Ti site", "optB86b-vdW": "Ti site"}, "each route's highest saddle over the guest on its lowest site, eV": {"as an interstitial": {"r²SCAN": 6.43, "PBEsol": 6.43, "RPBE": 5.99, "optB86b-vdW": 6.4}, "by C vacancies": {"r²SCAN": 4.85, "PBEsol": 4.6, "RPBE": 3.98, "optB86b-vdW": 4.85}}, "lowest of these routes": {"r²SCAN": "by C vacancies", "PBEsol": "by C vacancies", "RPBE": "by C vacancies", "optB86b-vdW": "by C vacancies"}}}, "run_times": ["r²SCAN relaxation of the perfect supercell, in our DFT code (128 atoms): 61 s on 16 vCPUs (AMD EPYC).", "r²SCAN single points at the full cutoff, on the fine mesh with a search for lower electronic states, and on the coarse mesh, in our DFT code (128 atoms): 355 s on 32 vCPUs (AMD EPYC).", "single points in PBEsol, RPBE, optB86b-vdW, in our DFT code (128 atoms): 114 s on 8 vCPUs (AMD EPYC).", "relaxations of a reference crystal or molecule in each functional, in our DFT code, 8 runs (1 to 8 atoms): 4 to 12 s each on 8 vCPUs (AMD EPYC, Intel Xeon).", "a search for single sites' forms with the learned potential PET-OMat-S 1.0, which only proposes structures, 2 runs (128 atoms): 52 to 64 s each on 4 vCPUs (AMD EPYC).", "r²SCAN relaxations of one site, in our DFT code, 2 runs (128 atoms): 279 to 298 s each on 8 vCPUs (Intel Xeon).", "r²SCAN single points at the full cutoff, on the fine mesh with a search for lower electronic states, and on the coarse mesh, in our DFT code, 6 runs (128 to 129 atoms): 28 to 44 s each on one H100.", "single points in PBEsol, RPBE, optB86b-vdW, in our DFT code, 3 runs (128 to 129 atoms): 9 to 30 s each on one H100.", "a search for forms and paths with the learned potential PET-OMat-S 1.0, which only proposes structures (129 atoms): 910 s on 8 vCPUs (AMD EPYC).", "a stretch of the search for the lowest path, which is many r²SCAN relaxations and elastic bands, in our DFT code (129 atoms): 135 s on one H100."]}